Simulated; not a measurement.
{"formula": "C12H10CrO3S", "space_group": "P2_1", "property": "Bader charges", "method": {"name": "r²SCAN+rVV10, with Bader's analysis of the density", "program": "our DFT code", "known_error": "In our tests on over 100 crystals, our DFT code's and VASP's mean charges of an element differed by 0.01 e in the median, and by about 0.3 e at most, in perchlorates, where our DFT code's match a calculation with all the electrons."}, "notes": ["Sites are numbered by element in the order of the structure's list, and are given only where an element's atoms differ by 0.05 e or more.", "A Bader charge is not an oxidation state: in a salt it's usually smaller, and in an alloy it also counts how the atoms share the space.", "Our own script averages the atoms' charges, and gives any maximum of the density on a bond between two like atoms of a non-metal or metalloid to those atoms.", "The remaining notes are on the crystal's structure and ground state.", "In a crystal of molecules, the gap in r²SCAN+rVV10 was typically 35 to 45% narrower than by G₀W₀ in our tests."], "structure": {"cell": {"a": 6.447, "b": 8.739, "c": 10.038, "beta": 92.66}, "sites": [["Cr", "2a", 0.0385, -0.0014, 0.2395], ["H", "2a", 0.08, 0.2644, 0.5131], ["H", "2a", 0.1888, 0.3504, 0.0991], ["H", "2a", 0.2247, 0.967, 0.5201], ["H", "2a", 0.3033, 0.7516, 0.3669], ["H", "2a", 0.3586, 0.0703, 0.0421], ["H", "2a", 0.3748, 0.8038, 0.1303], ["H", "2a", 0.3452, 0.3143, 0.5076], ["H", "2a", 0.4109, 0.8896, 0.7256], ["H", "2a", 0.4204, 0.8434, 0.8967], ["H", "2a", 0.4874, 0.5239, 0.1569], ["C", "2a", 0.0965, 0.5791, 0.9062], ["C", "2a", 0.1094, 0.3232, 0.7922], ["C", "2a", 0.1638, 0.5785, 0.6617], ["C", "2a", 0.2074, 0.2808, 0.4467], ["C", "2a", 0.2527, 0.1411, 0.3671], ["C", "2a", 0.26, 0.9895, 0.4174], ["C", "2a", 0.2804, 0.3357, 0.1924], ["C", "2a", 0.2903, 0.1704, 0.2328], ["C", "2a", 0.3057, 0.8687, 0.3314], ["C", "2a", 0.3369, 0.0482, 0.1467], ["C", "2a", 0.3465, 0.8982, 0.1964], ["C", "2a", 0.4972, 0.4027, 0.1811], ["O", "2a", 0.1848, 0.6321, 0.9987], ["O", "2a", 0.2077, 0.2144, 0.8152], ["O", "2a", 0.2841, 0.6383, 0.5966], ["S", "2a", 0.1359, 0.428, 0.324]], "relaxed_in": "r²SCAN+rVV10", "starting_structure": "a measured one from the Crystallography Open Database"}, "values": {"mean_charges_e": {"Cr": 1.18, "H": 0.07, "C": 0.15, "O": -1.24, "S": -0.02}, "charges_of_unlike_sites_e": {"H1": 0.07, "H2": 0.07, "H3": 0.1, "H4": 0.12, "H5": 0.11, "H6": 0.12, "H7": 0.07, "H8": 0.03, "H9": 0.02, "H10": 0.04, "C1": 0.84, "C2": 0.85, "C3": 0.85, "C4": -0.08, "C5": -0.08, "C6": -0.11, "C7": -0.02, "C8": -0.09, "C9": -0.12, "C10": -0.11, "C11": -0.11, "C12": -0.01}, "mean_basin_volumes_Å3": {"Cr": 8.8, "H": 6.5, "C": 9.7, "O": 19.5, "S": 28.2}}, "ground_state": {"method": "r²SCAN+rVV10", "program": "our DFT code", "energy_above_hull_meV_per_atom": 277, "magnetic_order": "none"}, "run_times": {"this_property": ["Our DFT code, r²SCAN+rVV10 single point with Bader charges (54 atoms, 72 k-points): 48 s on 16 vCPUs (AMD EPYC)."]}}